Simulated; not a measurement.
{"formula": "NH4Ho(SO4)2·H2O", "space_group": "P2_1/c", "property": "refractive index and optical absorption", "method": {"name": "r²SCAN by independent particles, moved to HSE06's gap, without excitons, local fields, phonons or spin–orbit coupling", "program": "our DFT code", "known_error": "We have no test with 4f electrons held in the core, and in our tests on 54 other crystals with direct gaps over 1.2 eV, it missed the refractive index measured below the gap by 3% on average."}, "notes": ["The 4f electrons of Ho are held in the core, so every transition from or to them is missing, and the real crystal can absorb light below these onsets.", "The onsets share the error of HSE06's gap. In our tests on 19 crystals other than halides to which it gave over 6 eV, HSE06 missed the measured gap, mostly an edge of absorption, by 0.65 eV on average, and was usually too narrow.", "The remaining notes are on the crystal's structure and ground state.", "Ho is calculated as trivalent, with its 4f electrons held in the core, so their moment and levels are left out. Its PAW file is pslibrary's, regenerated with an added f projector that was set by agreement with VASP.", "The gap in r²SCAN is usually too narrow, but the 4f levels that are left out, above all Pr's and Tb's, can really lie inside a wide gap, and make the real one narrower still."], "values": {"refractive_index_at_long_wavelengths": 1.6, "electronic_permittivity": 2.57, "refractive_index_at_589_nm": 1.61, "refractive_index_at_589_nm_by_polarisation": {"along b": 1.6, "at 52° from a": 1.62, "at 23° from c": 1.62}, "birefringence_at_long_wavelengths": 0.024, "birefringence_at_589_nm": 0.025, "abbe_number": 79, "onset_of_direct_absorption_at_1_per_μm_eV": 7.99, "onset_above_band_gap_eV": 0.4, "onset_of_direct_absorption_at_10_per_μm_eV": 8.42, "direct_absorption_at_589_nm_per_μm": 0, "efficiency_of_an_ideal_solar_cell_0.5_μm_thick_by_direct_absorption_percent": 0.0}, "structure": {"cell": {"a": 10.159, "b": 8.322, "c": 10.256, "beta": 119.44}, "sites": [["N", "4e", 0.2079, 0.1677, 0.1771], ["H", "4e", 0.1, 0.1722, 0.1607], ["H", "4e", 0.232, 0.0564, 0.1523], ["H", "4e", 0.2173, 0.2485, 0.6097], ["H", "4e", 0.2834, 0.1985, 0.2868], ["H", "4e", 0.3108, 0.5251, 0.4679], ["H", "4e", 0.4374, 0.5609, 0.6283], ["Ho", "4e", 0.2549, 0.6384, 0.0376], ["S", "4e", 0.0589, 0.6365, 0.1832], ["S", "4e", 0.4944, 0.2062, 0.5989], ["O", "4e", 0.0744, 0.7421, 0.5849], ["O", "4e", 0.0795, 0.7132, 0.3219], ["O", "4e", 0.0946, 0.0654, 0.3945], ["O", "4e", 0.1757, 0.5141, 0.2137], ["O", "4e", 0.3329, 0.5869, 0.5569], ["O", "4e", 0.3758, 0.6231, 0.9004], ["O", "4e", 0.4012, 0.0884, 0.626], ["O", "4e", 0.4035, 0.2079, 0.9583], ["O", "4e", 0.4466, 0.6789, 0.2745]], "relaxed_in": "r²SCAN", "starting_structure": "a measured one from the Crystallography Open Database"}, "ground_state": {"method": "r²SCAN", "program": "our DFT code", "energy_above_hull_meV_per_atom": 0, "magnetic_order_without_4f_moments": "none"}, "notes_on_the_results": {"notes": ["Every transition is moved up by 1.20 eV, which makes the least direct gap 7.60 eV, as in HSE06. That is also its band gap, to within 0.02 eV.", "The transition across r²SCAN's least direct gap, at Γ, is forbidden or nearly so: its Kane energy 2|p|²/m is under 0.01 eV. The first transition at that point whose mean Kane energy is 1 eV or more lies 1.32 eV higher.", "Direct absorption that is under 1 per μm, but can still matter in a thick piece, begins at the least direct gap of 7.60 eV.", "Some polarisation reaches 1 per μm at 7.97 eV, and at 8.14 eV all of them do, a spread of 0.16 eV. The first polarisation lies at 59° from c and the last at 24° from a, 84° apart.", "Up to 15 eV, the mean ε₂, smoothed by 0.1 eV, has a peak of 3.5 at 11.4 eV."]}, "run_times": {"this_property": ["Our DFT code, HSE06 single point with band energies (76 atoms, 8 k-points, bands at 5 k-points): 5.1 min on 32 vCPUs (AMD EPYC).", "Our DFT code, r²SCAN single point with independent-particle optics (76 atoms, 30 k-points, 390 bands, k·p interpolation between the k-points): 98 s on 16 vCPUs (AMD EPYC).", "Our DFT code, r²SCAN single point with independent-particle optics (76 atoms, 30 k-points, 1 k-point for the optics, 152 empty bands): 48 s on 16 vCPUs (AMD EPYC).", "Together these used 3.4 vCPU-hours."]}}